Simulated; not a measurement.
{"formula": "BaSrNF", "space_group": "R3m", "property": "surface energy and band edges", "of": {"face": "(0 1 -1 8)", "terminations": ["F, with Sr at 0.56 Å beneath it as cut", "Ba, with N at 0.52 Å beneath it as cut"]}, "method": {"name": "r²SCAN on a slab", "program": "dft"}, "notes": ["The cut breaks 12.0 Ba–F (3.09 Å), 2.4 Ba–N (2.65 Å), 2.4 Sr–F (2.68 Å) and 2.4 Sr–N (2.62 Å) bonds per nm², for the two new faces together.", "The slab's two sides differ, so its energy and stress are their means, and any pair of numbers is in the order of the terminations.", "The slab is bare and stoichiometric. A learned potential (PET-OMat) chose its cut.", "The remaining notes are on the crystal's structure and ground state.", "The gap in r²SCAN is typically 20 to 30% too narrow, by our tests."], "caution": "Some of these results are doubtful; see the notes after them.", "values": {"mean_surface_energy_J_per_m2": null, "ionisation_energy_eV": null, "electron_affinity_eV": null}, "structure": {"cell": {"a": 3.795, "c": 19.904}, "sites": [["Ba", "3a", 0, 0, 0], ["Sr", "3a", 0, 0, 0.1864], ["N", "3a", 0, 0, 0.5921], ["F", "3a", 0, 0, 0.776]], "relaxed_in": "r²SCAN", "starting_structure": "a calculated one from the Alexandria database", "slab": {"atoms": 40, "thickness_A": 19.8, "surface_cell": {"a": 3.79, "b": 10.99, "gamma": 90.0}}}, "ground_state": {"method": "r²SCAN", "program": "dft", "energy_above_hull_meV_per_atom": 16, "magnetic_order": "none"}, "notes_on_the_results": {"notes": ["As cut, the slab has an electric field inside, from a polar cut or from charge that passes between its sides, and it wasn't relaxed. Another termination of this face needn't have one. Such a field tilts a slab's levels, and makes its energy depend on its thickness. So its figures are unreliable, and none is given as a value."], "on_the_method": {"known_error": "None applies, since it gives no value."}}, "run_times": {"this_property": ["The learned potential PET-OMat, first guess at the structure, which DFT may not use (4 atoms): 13 s on 4 vCPUs (AMD EPYC).", "The learned potential PET-OMat, screening and relaxations of candidate slabs, 6 runs (at most 128 atoms): from 26 s (1 face) to 2.3 min (13 faces) on 16 vCPUs (AMD EPYC), summing to 5.3 min.", "r²SCAN single point, 19 runs: from 11 s (24 atoms, 24 k-points, cell with vacuum) to 4.1 min (80 atoms, 40 k-points, cell with vacuum) on 16 vCPUs (AMD EPYC), summing to 20 min.", "r²SCAN single point, 15 runs: from 6 s (4 atoms, 144 k-points) to 98 s (4 atoms, 2,400 k-points) on 4 vCPUs (AMD EPYC), summing to 6.9 min.", "r²SCAN relaxation in a fixed cell, 2 runs (cell with vacuum): 20 s (28 atoms, 9 k-points, 5 steps) and 66 s (40 atoms, 16 k-points, 8 steps) on 16 vCPUs (AMD EPYC).", "r²SCAN single point with band energies (40 atoms, 25 k-points, bands at 20 k-points, cell with vacuum): 64 s on 16 vCPUs (AMD EPYC).", "r²SCAN single point with band energies (4 atoms, 108 k-points, bands at 1 k-point): 5 s on 4 vCPUs (AMD EPYC).", "HSE06 single point with band energies (4 atoms, 108 k-points, bands at 2 k-points): 11 s on 16 vCPUs (AMD EPYC).", "HSE06 single point (28 atoms, 9 k-points, cell with vacuum): 43 s on 16 vCPUs (AMD EPYC).", "Together these used 8.2 vCPU-hours.", "These runs were for 9 cuts of its faces together."]}}